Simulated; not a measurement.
{"formula": "PbSe", "space_group": "Fm-3m", "property": "lattice thermal conductivity", "of": {"temperature_K": 300}, "method": {"name": "the phonons' Boltzmann equation with three-phonon, four-phonon and isotope scattering, and wave-like tunnelling between branches, on forces from r²SCAN+rVV10", "program": "The DFT code, phono3py 4.13 and FourPhonon 1.3, with our own scripts for the force constants", "known_error": "In our tests near 300 K, some in PBEsol, crystals that were too anharmonic for this method or had imaginary modes came out at 0.3 to 4 times the measured value."}, "notes": ["Wavevectors q are in the reciprocal axes of the conventional cell.", "The vibrations are calculated without spin–orbit coupling, which can shift them with such heavy atoms.", "The remaining notes are on the crystal's structure and ground state.", "Without spin–orbit coupling, the gap in r²SCAN+rVV10 of a compound of Pb, Bi or Po can be far wider than the real one, as it is in PbTe and Bi₂Te₃.", "With spin–orbit coupling a gap in r²SCAN+rVV10 is usually too narrow, so it needn't be nearer the real one than the gap without."], "caution": "Some of these results are doubtful; see the notes after them.", "structure": {"cell": {"a": 6.14}, "sites": [["Pb", "4a", 0, 0, 0], ["Se", "4b", 0.5, 0.5, 0.5]], "relaxed_in": "r²SCAN+rVV10", "starting_structure": "a calculated one from the Materials Project"}, "values": {"conductivity_W_per_m_K": null}, "measured": ["The measured thermal conductivity of the lattice is about 1.9 W/(m K), at room temperature, by laser flash, on a single crystal (Androulakis et al., arXiv:1108.2109, 2011).", "Defects scatter too, so a real sample's value tends to lie below a perfect crystal's."], "ground_state": {"method": "r²SCAN+rVV10", "program": "dft", "energy_above_hull_meV_per_atom": 0, "magnetic_order": "none"}, "notes_on_the_results": {"notes": ["The conductivity isn't settled, since at 300 K the calculated widths of its phonons are on average 8.9% of their frequencies, and we trust this perturbation theory only up to 8%. The fitted force constants give no imaginary phonon.", "The solution itself came to 1.49 W/(m K), as a mean over directions. That and the figures below may be far off, and count as no values. In our tests, crystals that were too anharmonic mostly came out at 0.4 to 0.9 times their measured conductivities, but CuI at 4 times. The force constants were fitted to the forces in 72 randomly displaced supercells, with Born charges found by perturbation theory with r²SCAN.", "The heat capacity is 1.41 MJ/(m³ K). In displacements as large as classical thermal motion's, the cubic forces are 25% of the harmonic ones. The strongest bonds set that figure, which says little of a loosely held atom. Over all the modes, most of which carry little heat, the phonons' widths are on average 8.9% of their frequencies. Four-phonon collisions make 15% of the scattering of those that carry the heat.", "Half of the heat is carried by phonons below 49 cm⁻¹, and nine tenths below 108, in a spectrum that reaches 154. Half is carried by free paths of over 3.3 nm, in modes that hold 9.1% of the heat capacity. Half is carried by phonons that are faster than 1.7 km/s, and half by those that live longer than 2.1 ps. These medians follow whichever modes still carry the heat, so more scattering can raise them.", "By frequency, in steps of 20 cm⁻¹ from zero, the shares of the heat are 19, 23, 13, 12, 15 and 15%, with 3% above 120. By branch, counted from the lowest at each wavevector, they are 24, 14, 29, 13, 13 and 6%.", "These are the 8 modes with the largest shares of the heat on this mesh of 9,261 wavevectors, each with its number of equivalent wavevectors, its frequency, speed and lifetime, and their joint share: branch 3 at q = (1/21, 1/21, 1/21), ×8, 14 cm⁻¹, 3.0 km/s, 74 ps, 5.5%; branch 2 at q = (1/7, 1/21, 1/21), ×24, 15 cm⁻¹, 2.0 km/s, 20 ps, 1.4%; branch 1 at q = (1/7, 1/21, 1/21), ×24, 14 cm⁻¹, 1.7 km/s, 24 ps, 1.3%; branch 1 at q = (2/21, 2/21, 0), ×12, 10 cm⁻¹, 1.3 km/s, 80 ps, 1.2%; branch 3 at q = (2/21, 2/21, 0), ×12, 24 cm⁻¹, 3.2 km/s, 12 ps, 1.2%; branch 1 at q = (1/21, 1/21, 1/21), ×8, 10 cm⁻¹, 2.1 km/s, 34 ps, 1.2%; branch 2 at q = (1/21, 1/21, 1/21), ×8, 10 cm⁻¹, 2.1 km/s, 34 ps, 1.2%; branch 1 at q = (5/21, 1/7, 1/21), ×48, 21 cm⁻¹, 1.6 km/s, 14 ps, 1.1%. The modes nearest Γ also stand for the longer waves that the mesh misses, so their shares, and those of the lowest frequencies, depend on the mesh. The four-phonon rates are sampled at random, so the lifetime and share of a mode that is scattered mostly that way can be far off.", "It would be 19% higher without four-phonon scattering, the same with one isotope of each element, and 6% lower by relaxation times, which treat every collision as resisting the flow. Tunnelling between modes gives 8% of it, or 0.13 W/(m K), which is left out of the shares of the heat above. Tunnelling isn't calculated again for any figure in grains, with one isotope or without four-phonon scattering. Our own correction for the longest sound waves, which phono3py's mesh samples poorly, gives 5% of the conductivity. In grains of 100 nm, whose walls scatter every phonon, it is 1.30 W/(m K), or 87% as much.", "At 300 K its phonons are strongly damped. Heat then also shifts their frequencies, which is left out, and can change the value by a third or more.", "A separate calculation of its harmonic spectrum, by frozen waves, found no imaginary mode at its own wavevectors.", "The remaining notes are on the crystal's structure and ground state.", "The crystal's relaxation began in space group Pnma with 8 atoms in the primitive cell, and ended within 0.03 Å of the higher symmetry of space group Fm-3m.", "An estimate puts this formula's other structure higher. It rests on a stored DFT result in the DFT code's r²SCAN+rVV10."]}, "run_times": {"this_property": ["Drawing of randomly displaced supercells: 1 s on 4 vCPUs (AMD EPYC).", "r²SCAN+rVV10 single point, 76 runs: from 7 s (30 atoms, 2×2×2 k-mesh) to 31 s (30 atoms, 8 k-points) on 16 vCPUs, summing to 21 min.", "r²SCAN DFPT permittivity and Born charges with their ground state (2 atoms, 9×9×9 k-mesh, 9×9×9 k-mesh for the density and further k-points of its own for the field's response): 14 s on 4 vCPUs (AMD EPYC).", "phono3py and FourPhonon, phonon Boltzmann transport with three-phonon scattering and randomly sampled four-phonon processes, after a fit of force constants to given forces (2 atoms, 9,261 three-phonon q-points): 75 s on 16 vCPUs (AMD EPYC).", "Together these used 5.8 vCPU-hours."]}}